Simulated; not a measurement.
{"formula": "Ca3GeSi2O9", "space_group": "P-1", "property": "infrared spectrum", "method": {"name": "r²SCAN, from the harmonic vibrations at Γ and the Born charges", "program": "dft", "known_error": "In our tests of r²SCAN on 200 measured infrared and Raman lines of 41 crystals, half of the frequencies were within 1.6% and nine in ten within 7%, soft ones worst, but no intensity was compared with a measurement."}, "notes": ["By symmetry, the optical modes are 45Ag, seen in Raman spectra alone; and 42Au, seen in infrared spectra alone.", "Only a few kinds of bond are examined in naming a mode's motion, so it may also stretch others.", "The lines are at their harmonic, transverse frequencies. Stability away from Γ wasn't calculated. Intensities are areas, averaged over directions and for a mole of the formula as it's written. A relative one has the largest as 100, and is null where symmetry forbids the line. Only the main shares of the kinetic energy are given.", "The remaining notes are on the crystal's structure and ground state.", "The gap in r²SCAN is typically 20 to 30% too narrow, by our tests."], "structure": {"cell": {"a": 7.141, "b": 7.398, "c": 7.987, "alpha": 103.35, "beta": 95.09, "gamma": 90.45}, "sites": [["Ca", "2i", 0.0323, 0.2564, 0.0067], ["Ca", "2i", 0.2659, 0.9206, 0.7099], ["Ca", "2i", 0.2668, 0.4319, 0.7074], ["Ge", "2i", 0.2279, 0.109, 0.3183], ["Si", "2i", 0.2265, 0.5522, 0.3191], ["Si", "2i", 0.4436, 0.7722, 0.1017], ["O", "2i", 0.0228, 0.0333, 0.1874], ["O", "2i", 0.0334, 0.5671, 0.2013], ["O", "2i", 0.238, 0.1259, 0.5347], ["O", "2i", 0.2305, 0.6358, 0.5229], ["O", "2i", 0.2738, 0.3306, 0.2801], ["O", "2i", 0.2989, 0.7237, 0.9304], ["O", "2i", 0.3323, 0.2362, 0.9064], ["O", "2i", 0.4024, 0.6383, 0.2368], ["O", "2i", 0.4158, 0.9874, 0.2156]], "relaxed_in": "r²SCAN", "starting_structure": "a calculated one from the Materials Project"}, "values": {"infrared_active_lines": 42, "strongest_line_cm-1": 888, "its_intensity_km_per_mol": 1428, "total_intensity_km_per_mol": 9759, "highest_polar_longitudinal_frequency_cm-1": 1073, "lines": [{"frequency_cm-1": 68, "symmetry": "Ag", "relative_intensity": null, "raman_active": true, "kinetic_energy": "O 34%, Ge 33%, Ca 25%"}, {"frequency_cm-1": 92, "symmetry": "Ag", "relative_intensity": null, "raman_active": true, "kinetic_energy": "O 42%, Ca 25%, Ge 24%"}, {"frequency_cm-1": 94, "symmetry": "Au", "relative_intensity": 0, "raman_active": false, "kinetic_energy": "O 53%, Ge 21%, Ca 19%"}, {"frequency_cm-1": 100, "symmetry": "Ag", "relative_intensity": null, "raman_active": true, "kinetic_energy": "O 55%, Ca 20%"}, {"frequency_cm-1": 106, "symmetry": "Ag", "relative_intensity": null, "raman_active": true, "kinetic_energy": "O 61%, Ca 21%, Si 15%"}, {"frequency_cm-1": 131, "symmetry": "Ag", "relative_intensity": null, "raman_active": true, "kinetic_energy": "O 47%, Ca 27%, Ge 23%"}, {"frequency_cm-1": 136, "symmetry": "Au", "relative_intensity": 3, "raman_active": false, "kinetic_energy": "Ca 51%, O 43%"}, {"frequency_cm-1": 144, "symmetry": "Ag", "relative_intensity": null, "raman_active": true, "kinetic_energy": "O 52%, Ca 39%"}, {"frequency_cm-1": 149, "symmetry": "Au", "relative_intensity": 1, "raman_active": false, "kinetic_energy": "O 48%, Ca 36%"}, {"frequency_cm-1": 150, "symmetry": "Au", "relative_intensity": 6, "raman_active": false, "kinetic_energy": "O 64%, Ca 27%"}, {"frequency_cm-1": 151, "symmetry": "Ag", "relative_intensity": null, "raman_active": true, "kinetic_energy": "Ca 46%, O 37%, Ge 15%"}, {"frequency_cm-1": 156, "symmetry": "Au", "relative_intensity": 1, "raman_active": false, "kinetic_energy": "O 71%, Ca 20%"}, {"frequency_cm-1": 161, "symmetry": "Au", "relative_intensity": 3, "raman_active": false, "kinetic_energy": "O 54%, Ca 37%"}, {"frequency_cm-1": 162, "symmetry": "Ag", "relative_intensity": null, "raman_active": true, "kinetic_energy": "O 45%, Ca 31%"}, {"frequency_cm-1": 168, "symmetry": "Ag", "relative_intensity": null, "raman_active": true, "kinetic_energy": "O 52%, Ca 40%"}, {"frequency_cm-1": 180, "symmetry": "Ag", "relative_intensity": null, "raman_active": true, "kinetic_energy": "O 44%, Ca 36%"}, {"frequency_cm-1": 192, "symmetry": "Ag", "relative_intensity": null, "raman_active": true, "kinetic_energy": "Ca 77%"}, {"frequency_cm-1": 193, "symmetry": "Au", "relative_intensity": 2, "raman_active": false, "kinetic_energy": "Ca 37%, O 37%, Ge 20%"}, {"frequency_cm-1": 199, "symmetry": "Au", "relative_intensity": 7, "raman_active": false, "kinetic_energy": "Ca 49%, O 31%"}, {"frequency_cm-1": 200, "symmetry": "Au", "relative_intensity": 3, "raman_active": false, "kinetic_energy": "Ca 81%"}, {"frequency_cm-1": 209, "symmetry": "Ag", "relative_intensity": null, "raman_active": true, "kinetic_energy": "Ca 56%, O 36%"}, {"frequency_cm-1": 227, "symmetry": "Ag", "relative_intensity": null, "raman_active": true, "kinetic_energy": "Ca 53%, O 39%"}, {"frequency_cm-1": 227, "symmetry": "Au", "relative_intensity": 11, "raman_active": false, "kinetic_energy": "O 53%, Ca 39%"}, {"frequency_cm-1": 232, "symmetry": "Au", "relative_intensity": 14, "raman_active": false, "kinetic_energy": "Ca 47%, O 42%"}, {"frequency_cm-1": 235, "symmetry": "Ag", "relative_intensity": null, "raman_active": true, "kinetic_energy": "O 43%, Ca 38%"}, {"frequency_cm-1": 238, "symmetry": "Ag", "relative_intensity": null, "raman_active": true, "kinetic_energy": "Ca 59%, O 34%"}, {"frequency_cm-1": 248, "symmetry": "Au", "relative_intensity": 7, "raman_active": false, "kinetic_energy": "O 55%, Ca 22%"}, {"frequency_cm-1": 253, "symmetry": "Au", "relative_intensity": 9, "raman_active": false, "kinetic_energy": "O 60%, Ca 21%"}, {"frequency_cm-1": 255, "symmetry": "Au", "relative_intensity": 5, "raman_active": false, "kinetic_energy": "Ca 69%, O 23%"}, {"frequency_cm-1": 258, "symmetry": "Ag", "relative_intensity": null, "raman_active": true, "kinetic_energy": "O 55%, Ca 25%"}, {"frequency_cm-1": 262, "symmetry": "Ag", "relative_intensity": null, "raman_active": true, "kinetic_energy": "Ca 57%, O 36%"}, {"frequency_cm-1": 269, "symmetry": "Au", "relative_intensity": 11, "raman_active": false, "kinetic_energy": "O 53%, Ca 36%"}, {"frequency_cm-1": 276, "symmetry": "Ag", "relative_intensity": null, "raman_active": true, "kinetic_energy": "O 58%, Ca 32%"}, {"frequency_cm-1": 280, "symmetry": "Au", "relative_intensity": 16, "raman_active": false, "kinetic_energy": "O 69%, Ca 27%"}, {"frequency_cm-1": 280, "symmetry": "Ag", "relative_intensity": null, "raman_active": true, "kinetic_energy": "O 58%, Ca 32%"}, {"frequency_cm-1": 288, "symmetry": "Ag", "relative_intensity": null, "raman_active": true, "kinetic_energy": "O 59%, Ca 22%"}, {"frequency_cm-1": 296, "symmetry": "Au", "relative_intensity": 4, "raman_active": false, "kinetic_energy": "Ca 56%, O 39%"}, {"frequency_cm-1": 303, "symmetry": "Au", "relative_intensity": 17, "raman_active": false, "kinetic_energy": "Ca 45%, O 42%"}, {"frequency_cm-1": 311, "symmetry": "Ag", "relative_intensity": null, "raman_active": true, "kinetic_energy": "O 57%, Ca 37%"}, {"frequency_cm-1": 320, "symmetry": "Au", "relative_intensity": 3, "raman_active": false, "kinetic_energy": "O 54%, Ca 30%"}, {"frequency_cm-1": 324, "symmetry": "Ag", "relative_intensity": null, "raman_active": true, "kinetic_energy": "O 73%, Ca 15%"}, {"frequency_cm-1": 330, "symmetry": "Ag", "relative_intensity": null, "raman_active": true, "kinetic_energy": "O 72%, Ca 16%"}, {"frequency_cm-1": 333, "symmetry": "Au", "relative_intensity": 4, "raman_active": false, "kinetic_energy": "O 82%"}, {"frequency_cm-1": 346, "symmetry": "Au", "relative_intensity": 1, "raman_active": false, "kinetic_energy": "O 74%"}, {"frequency_cm-1": 356, "symmetry": "Ag", "relative_intensity": null, "raman_active": true, "kinetic_energy": "O 51%, Ca 26%, Ge 18%"}, {"frequency_cm-1": 360, "symmetry": "Au", "relative_intensity": 47, "raman_active": false, "kinetic_energy": "O 81%"}, {"frequency_cm-1": 361, "symmetry": "Au", "relative_intensity": 19, "raman_active": false, "kinetic_energy": "O 81%"}, {"frequency_cm-1": 364, "symmetry": "Ag", "relative_intensity": null, "raman_active": true, "kinetic_energy": "O 93%"}, {"frequency_cm-1": 370, "symmetry": "Ag", "relative_intensity": null, "raman_active": true, "kinetic_energy": "O 79%"}, {"frequency_cm-1": 384, "symmetry": "Au", "relative_intensity": 29, "raman_active": false, "kinetic_energy": "O 79%"}, {"frequency_cm-1": 396, "symmetry": "Ag", "relative_intensity": null, "raman_active": true, "kinetic_energy": "O 83%"}, {"frequency_cm-1": 401, "symmetry": "Au", "relative_intensity": 3, "raman_active": false, "kinetic_energy": "O 77%"}, {"frequency_cm-1": 403, "symmetry": "Ag", "relative_intensity": null, "raman_active": true, "kinetic_energy": "O 77%"}, {"frequency_cm-1": 423, "symmetry": "Ag", "relative_intensity": null, "raman_active": true, "kinetic_energy": "O 83%"}, {"frequency_cm-1": 423, "symmetry": "Au", "relative_intensity": 2, "raman_active": false, "kinetic_energy": "O 80%"}, {"frequency_cm-1": 443, "symmetry": "Ag", "relative_intensity": null, "raman_active": true, "kinetic_energy": "O 86%"}, {"frequency_cm-1": 448, "symmetry": "Au", "relative_intensity": 24, "raman_active": false, "kinetic_energy": "O 80%, Si 17%"}, {"frequency_cm-1": 465, "symmetry": "Au", "relative_intensity": 15, "raman_active": false, "kinetic_energy": "O 80%, Si 16%"}, {"frequency_cm-1": 475, "symmetry": "Ag", "relative_intensity": null, "raman_active": true, "kinetic_energy": "O 65%, Si 33%"}, {"frequency_cm-1": 483, "symmetry": "Au", "relative_intensity": 0, "raman_active": false, "kinetic_energy": "O 69%, Si 27%"}, {"frequency_cm-1": 492, "symmetry": "Ag", "relative_intensity": null, "raman_active": true, "kinetic_energy": "O 75%, Si 21%"}, {"frequency_cm-1": 524, "symmetry": "Au", "relative_intensity": 8, "raman_active": false, "kinetic_energy": "O 70%, Si 25%"}, {"frequency_cm-1": 545, "symmetry": "Ag", "relative_intensity": null, "raman_active": true, "kinetic_energy": "O 70%, Si 24%"}, {"frequency_cm-1": 584, "symmetry": "Au", "relative_intensity": 11, "raman_active": false, "kinetic_energy": "O 46%, Si 40%"}, {"frequency_cm-1": 594, "symmetry": "Ag", "relative_intensity": null, "raman_active": true, "kinetic_energy": "O 55%, Si 35%"}, {"frequency_cm-1": 598, "symmetry": "Ag", "relative_intensity": null, "raman_active": true, "kinetic_energy": "O 69%, Si 24%"}, {"frequency_cm-1": 600, "symmetry": "Au", "relative_intensity": 13, "raman_active": false, "kinetic_energy": "O 75%, Si 19%"}, {"frequency_cm-1": 668, "symmetry": "Au", "relative_intensity": 4, "raman_active": false, "kinetic_energy": "Si 62%, O 37%"}, {"frequency_cm-1": 683, "symmetry": "Ag", "relative_intensity": null, "raman_active": true, "kinetic_energy": "Si 60%, O 38%"}, {"frequency_cm-1": 773, "symmetry": "Au", "relative_intensity": 27, "raman_active": false, "kinetic_energy": "O 88%", "motion": "stretches Ge–O"}, {"frequency_cm-1": 783, "symmetry": "Ag", "relative_intensity": null, "raman_active": true, "kinetic_energy": "O 88%", "motion": "stretches Ge–O"}, {"frequency_cm-1": 844, "symmetry": "Ag", "relative_intensity": null, "raman_active": true, "kinetic_energy": "O 81%, Ge 18%", "motion": "stretches Ge–O"}, {"frequency_cm-1": 848, "symmetry": "Au", "relative_intensity": 39, "raman_active": false, "kinetic_energy": "O 82%, Ge 16%", "motion": "stretches Ge–O"}, {"frequency_cm-1": 879, "symmetry": "Ag", "relative_intensity": null, "raman_active": true, "kinetic_energy": "O 84%", "motion": "stretches Si–O"}, {"frequency_cm-1": 881, "symmetry": "Au", "relative_intensity": 34, "raman_active": false, "kinetic_energy": "O 85%", "motion": "stretches Si–O"}, {"frequency_cm-1": 888, "symmetry": "Au", "relative_intensity": 100, "raman_active": false, "kinetic_energy": "O 72%, Si 28%", "motion": "stretches Si–O"}, {"frequency_cm-1": 889, "symmetry": "Ag", "relative_intensity": null, "raman_active": true, "kinetic_energy": "O 71%, Si 28%", "motion": "stretches Si–O"}, {"frequency_cm-1": 935, "symmetry": "Au", "relative_intensity": 28, "raman_active": false, "kinetic_energy": "O 68%, Si 31%", "motion": "stretches Si–O"}, {"frequency_cm-1": 939, "symmetry": "Ag", "relative_intensity": null, "raman_active": true, "kinetic_energy": "O 72%, Si 27%", "motion": "stretches Si–O"}, {"frequency_cm-1": 979, "symmetry": "Ag", "relative_intensity": null, "raman_active": true, "kinetic_energy": "O 75%, Si 25%", "motion": "stretches Si–O"}, {"frequency_cm-1": 987, "symmetry": "Au", "relative_intensity": 53, "raman_active": false, "kinetic_energy": "O 80%, Si 20%", "motion": "stretches Si–O"}, {"frequency_cm-1": 997, "symmetry": "Au", "relative_intensity": 70, "raman_active": false, "kinetic_energy": "O 62%, Si 37%", "motion": "stretches Si–O"}, {"frequency_cm-1": 1007, "symmetry": "Ag", "relative_intensity": null, "raman_active": true, "kinetic_energy": "O 62%, Si 38%", "motion": "stretches Si–O"}, {"frequency_cm-1": 1008, "symmetry": "Ag", "relative_intensity": null, "raman_active": true, "kinetic_energy": "O 59%, Si 41%", "motion": "stretches Si–O"}, {"frequency_cm-1": 1022, "symmetry": "Au", "relative_intensity": 14, "raman_active": false, "kinetic_energy": "O 80%, Si 20%", "motion": "stretches Si–O"}, {"frequency_cm-1": 1026, "symmetry": "Ag", "relative_intensity": null, "raman_active": true, "kinetic_energy": "O 81%, Si 18%", "motion": "stretches Si–O"}, {"frequency_cm-1": 1038, "symmetry": "Au", "relative_intensity": 17, "raman_active": false, "kinetic_energy": "O 57%, Si 43%", "motion": "stretches Si–O"}]}, "ground_state": {"method": "r²SCAN", "program": "dft", "energy_above_hull_meV_per_atom": 10, "magnetic_order": "none"}, "notes_on_the_results": {"notes": ["The Born charges, as means over directions and each element's atoms, are 2.38 for Ca, 3.11 for Ge, 3.13 for Si and −1.83 for O. A line's dipole needn't follow from the mean Born charges, since their principal values run from −3.04 to −1.11 for O."]}, "run_times": {"this_property": ["r²SCAN DFPT Γ-point phonons, permittivity and Born charges with their ground state (30 atoms, 24 k-points, further k-points of its own for the field's response): 3.5 min on 16 vCPUs (Intel Xeon)."]}}